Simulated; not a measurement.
{"formula": "Ti5In2Ga", "space_group": "I4/mmm", "property": "a calculation that gave no result", "of": {"calculation": "a calculation of field gradients", "settings": {"element": "Ga", "spin_orbit": false}}, "method": {"name": "a calculation of field gradients, for the crystal as relaxed in r²SCAN", "program": "dft"}, "notes": ["The remaining notes are on the crystal's structure and ground state.", "r²SCAN can give a metal moments that are too large, or that the real one lacks, and can choose the wrong order."], "caution": "The crystal's structure or ground state is in some doubt; see the notes after the results.", "structure": {"cell": {"a": 4.092, "c": 17.007}, "sites": [["Ti", "2a", 0, 0, 0], ["Ti", "8g", 0, 0.5, 0.1168], ["In", "4e", 0, 0, 0.2492], ["Ga", "2b", 0, 0, 0.5]], "relaxed_in": "r²SCAN", "starting_structure": "a calculated one from the Alexandria database"}, "ground_state": {"method": "r²SCAN", "program": "dft", "energy_above_hull_meV_per_atom": 35, "magnetic_order": "antiferromagnetic", "kind_of_order_is_decided_in_this_method": false}, "notes_on_the_results": {"notes": ["The electrons settled in another state when they were calculated again.", "The remaining notes are on the crystal's structure and ground state.", "The magnetic order is undecided, since the lowest states are too close to rank with confidence."]}, "run_times": {"this_calculation": ["r²SCAN single point with electric field gradients, 2 runs (16 atoms, 676 k-points, spin-polarised): 3.2 to 51 min each on 16 vCPUs."]}}